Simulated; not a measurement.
{"formula": "TiNb5Sn2", "space_group": "P-4m2", "property": "Bader charges", "method": {"name": "r²SCAN, with Bader's analysis of the density", "program": "our DFT code", "known_error": "In our tests on over 100 crystals, our DFT code's and VASP's mean charges of an element differed by 0.01 e in the median, and by about 0.3 e at most, in perchlorates, where our DFT code's match a calculation with all the electrons."}, "notes": ["Sites are numbered by element in the order of the structure's list, and are given only where an element's atoms differ by 0.05 e or more.", "A Bader charge is not an oxidation state: in a salt it's usually smaller, and in an alloy it also counts how the atoms share the space.", "Our own script averages the atoms' charges, and gives any maximum of the density on a bond between two like atoms of a non-metal or metalloid to those atoms.", "Electrons between the atoms, as in an electride, count as an atom's unless the density has a maximum there.", "The values leave out spin–orbit coupling."], "caution": "The crystal's structure or ground state is in some doubt; see the notes after the results.", "values": {"mean_charges_e": {"Ti": 1.04, "Nb": 0.23, "Sn": -1.09}, "charges_of_unlike_sites_e": {"Nb1": 0.09, "Nb2": 0.26}, "mean_basin_volumes_Å3": {"Ti": 11.9, "Nb": 18.0, "Sn": 23.2}}, "structure": {"cell": {"a": 5.273, "c": 5.336}, "sites": [["Ti", "1a", 0, 0, 0], ["Nb", "1d", 0, 0, 0.5], ["Nb", "4k", 0.246, 0.5, 0.2584], ["Sn", "2g", 0, 0.5, 0.7574]], "relaxed_in": "r²SCAN", "starting_structure": "a calculated one from the Open Quantum Materials Database"}, "ground_state": {"method": "r²SCAN", "program": "our DFT code", "energy_above_hull_meV_per_atom": 23, "magnetic_order": "antiferromagnetic"}, "notes_on_the_results": {"notes": ["The remaining notes are on the crystal's structure and ground state.", "DFT often gives a metal weak moments that the real one lacks, so this one's may not be real."]}, "run_times": {"this_property": ["Our DFT code, r²SCAN single point with Bader charges (16 atoms, 300 k-points, spin-polarised): 54 s on 16 vCPUs (AMD EPYC)."]}}